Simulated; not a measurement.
{"formula": "Mg2Ag2Au3", "space_group": "C2/m", "property": "electric field gradients and quadrupole couplings", "method": {"name": "r²SCAN", "program": "dft", "known_error": "These runs use's own PAW data, which differ from the ground state's."}, "notes": ["The gradients are for atoms at rest. Vzz is the tensor's principal value of largest size. A coupling is the size of eQVzz/h, for the isotope's tabulated quadrupole moment Q (Stone, IAEA, INDC(NDS)-0833, 2021). A site's number counts its element's sites in the structure's order.", "Spin–orbit coupling is left out, which can move the gradients at and beside Au. In our tests it moved some heavy elements' by next to nothing, and Bi's in Bi₂Se₃ by over half."], "caution": "Some of these results are doubtful; see the notes after them.", "values": {"sites": {"Mg": {"Vzz_1e21_V_per_m2": 0.28, "asymmetry": 0.4, "isotope": "25Mg", "quadrupole_coupling_size_MHz": 1.34, "highest_NQR_line_MHz": 0.39}, "Ag": {"Vzz_1e21_V_per_m2": 3.67, "asymmetry": 0.21}, "Au1": {"Vzz_1e21_V_per_m2": -11.8, "asymmetry": 0.59, "Vzz_axis": "at 71° to its shortest bond (to Mg)", "isotope": "197Au", "quadrupole_coupling_size_MHz": 156, "highest_NQR_line_MHz": 82.5}, "Au2": {"Vzz_1e21_V_per_m2": -6.92, "asymmetry": 0.14, "Vzz_axis": "at 85° to its shortest bond (to Mg)", "isotope": "197Au", "quadrupole_coupling_size_MHz": 91.5, "highest_NQR_line_MHz": 45.9}}}, "structure": {"cell": {"a": 9.14, "b": 4.121, "c": 6.576, "beta": 99.09}, "sites": [["Mg", "4i", 0.2928, 0, 0.8368], ["Ag", "4i", 0.4222, 0, 0.279], ["Au", "2a", 0, 0, 0], ["Au", "4i", 0.1413, 0, 0.4268]], "relaxed_in": "r²SCAN", "starting_structure": "a calculated one from the Alexandria database"}, "ground_state": {"method": "r²SCAN", "program": "dft", "energy_above_hull_meV_per_atom": 53, "magnetic_order": "none"}, "notes_on_the_results": {"notes": ["By Löwdin's projections in the DFT code, Au1's d orbitals hold 9.81 electrons, and dxy + dx²−y² − (dxz + dyz)/2 − dz² is +0.01, with z along the axis of Vzz; Au2's d orbitals hold 9.81 electrons, and dxy + dx²−y² − (dxz + dyz)/2 − dz² is +0.01, with z along the axis of Vzz. These counts move charge from anions to cations, so they compare only between sites with like neighbours, and to about 0.03 electron. A positive imbalance makes Vzz more positive, but uneven p orbitals, which aren't counted, often outweigh it.", "The gradient at Au1 and Au2 is less sure than the known error says. Those of linear gold(I) were 11 to 38% too small, and those of square-planar gold(III) up to 1.9 mm/s off, most of all where the measured one is near zero.", "At Mg and Ag, a coarser mesh of k-points may change the gradient by up to a quarter, or by 0.04 × 10²¹ V/m² where it is small."]}, "run_times": {"this_property": ["r²SCAN single point with electric field gradients (7 atoms, 3,520 k-points): 1.7 min on 16 vCPUs (Intel Xeon).", "r²SCAN single point with electric field gradients on a coarser k-mesh as a check (7 atoms, 1,600 k-points): 88 s on 4 vCPUs (Intel Xeon).", "r²SCAN single point (7 atoms, 768 k-points): 18 s on 16 vCPUs (Intel Xeon).", "Together these used 37 vCPU-minutes."]}}